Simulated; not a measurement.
{"formula": "Cd2ZnS3", "space_group": "Imm2", "property": "second-order optical susceptibility", "method": {"name": "r²SCAN perturbation theory to third order, for the electrons at low frequency with the ions held", "program": "The DFT code, with our own scripts for the figures over directions", "known_error": "In our tests on 17 crystals with gaps over 1.5 eV in r²SCAN, a main entry was typically 15% from the one measured with infrared light and at worst 3 times it, in NaNO₂, and small entries were far rougher."}, "notes": ["The response has local fields but no excitons, and keeps r²SCAN's own gap, which is about 1.8 eV on its k-mesh, though a mesh can miss the band edges.", "d is half of χ⁽²⁾, in Voigt's notation with x, y and z along a, b and c. Symmetry, and Kleinman's at low frequency, gives the entries that aren't listed, and all change sign in the inverted crystal.", "A powder's d is Kurtz and Perry's root mean square over orientations, which ignores phase matching. The largest d is a size, without its sign.", "The remaining notes are on the crystal's structure and ground state.", "The gap in r²SCAN is typically 20 to 30% too narrow, by our tests."], "structure": {"cell": {"a": 4.013, "b": 12.119, "c": 5.743}, "sites": [["Cd", "4d", 0, 0.3368, 0], ["Zn", "2a", 0, 0, 0.0013], ["S", "2b", 0, 0.5, 0.7219], ["S", "4d", 0, 0.1578, 0.7689]], "relaxed_in": "r²SCAN", "starting_structure": "a calculated one from the Alexandria database"}, "values": {"powder_d_pm_per_V": 11.8, "largest_d_with_pump_and_harmonic_polarised_alike_pm_per_V": 17.2, "light_polarised_for_that_d": "at θ = 54° from z and φ = 90° from x", "d_pm_per_V": {"d32": -14.8, "d31": 13.0, "d33": -0.61}, "refractive_indices_for_light_polarised": {"along a": 2.337, "along b": 2.352, "along c": 2.35}, "miller_ratio_pm_per_V": 0.129}, "ground_state": {"method": "r²SCAN", "program": "dft", "energy_above_hull_meV_per_atom": 12, "magnetic_order": "none"}, "notes_on_the_results": {"notes": ["Miller's ratio is the powder's d over the cube of the mean linear susceptibility. The run bounds its own numerical error at 0.01 pm/V in an entry of d."]}, "run_times": {"this_property": ["r²SCAN DFPT Raman tensors and χ⁽²⁾ with their ground state (6 atoms, 72 k-points, 576-point k-mesh for the density and further k-points of its own for the field's response): 3.4 min on 16 vCPUs (AMD EPYC)."]}}